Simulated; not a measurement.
{"formula": "MnCr2Se3S", "space_group": "Cm", "property": "electric field gradients and quadrupole couplings", "method": {"name": "r²SCAN", "program": "dft", "known_error": "In our tests on 74 crystals, none a known magnet or with a U, 83 quadrupole couplings lay typically 10% from the measured ones, but small ones can be far off, and in four salts with nearly degenerate d orbitals Fe's Mössbauer splittings were mostly 1.6 to 3 times too large."}, "notes": ["The gradients are for atoms at rest. Vzz is the tensor's principal value of largest size. A coupling is the size of eQVzz/h, for the isotope's tabulated quadrupole moment Q (Stone, IAEA, INDC(NDS)-0833, 2021). A site's number counts its element's sites in the structure's order.", "The gradients are those of the magnetic state, whose order, uneven filling of the orbitals or slight distortion can give a site a gradient or an asymmetry that the structure's symmetry forbids. Where it makes a site's atoms differ, the largest is given. An NQR line leaves out the hyperfine field of that order, which would split it.", "The remaining notes are on the crystal's structure and ground state.", "r²SCAN can choose the wrong magnetic order, or give one to a crystal that really has none."], "caution": "Some of these results are doubtful; see the notes after them.", "structure": {"cell": {"a": 13.469, "b": 3.651, "c": 6.307, "beta": 116.4}, "sites": [["Mn", "2a", 0, 0, 0], ["Cr", "2a", 0.2494, 0, 0.2541], ["Cr", "2a", 0.735, 0, 0.7711], ["Se", "2a", 0.3581, 0, 0.7086], ["Se", "2a", 0.6286, 0, 0.3158], ["Se", "2a", 0.865, 0, 0.2079], ["S", "2a", 0.1357, 0, 0.8337]], "relaxed_in": "r²SCAN", "starting_structure": "a calculated one from the Materials Project"}, "values": {"sites": {"Mn": {"Vzz_1e21_V_per_m2": -1.97, "asymmetry": 0.69, "Vzz_axis": "along a", "isotope": "55Mn", "quadrupole_coupling_size_MHz": 15.7, "highest_NQR_line_MHz": 4.39}, "Cr1": {"Vzz_1e21_V_per_m2": -0.64, "asymmetry": 0.44, "isotope": "53Cr", "quadrupole_coupling_size_MHz": 2.32, "highest_NQR_line_MHz": 1.2}, "Cr2": {"Vzz_1e21_V_per_m2": 1.03, "asymmetry": 0.11, "isotope": "53Cr", "quadrupole_coupling_size_MHz": 3.73, "highest_NQR_line_MHz": 1.87}, "Se1": {"Vzz_1e21_V_per_m2": -4.12, "asymmetry": 0.93}, "Se2": {"Vzz_1e21_V_per_m2": -3.74, "asymmetry": 0.26}, "Se3": {"Vzz_1e21_V_per_m2": 4.42, "asymmetry": 0.37}, "S": {"Vzz_1e21_V_per_m2": 1.51, "asymmetry": 0.82, "isotope": "33S", "quadrupole_coupling_size_MHz": 2.53, "highest_NQR_line_MHz": 1.4}}}, "ground_state": {"method": "r²SCAN", "program": "dft", "energy_above_hull_meV_per_atom": 30, "magnetic_order": "antiferromagnetic"}, "notes_on_the_results": {"notes": ["By Löwdin's projections, Mn's d orbitals hold 5.38 electrons, and dxy + dx²−y² − (dxz + dyz)/2 − dz² is −0.02, with z along the axis of Vzz. These counts move charge from anions to cations, so they compare only between sites with like neighbours, and to about 0.03 electron. A positive imbalance makes Vzz more positive, but uneven p orbitals, which aren't counted, often outweigh it.", "Where the asymmetry is near 1, Vzz's sign and axis say little.", "The remaining notes are on the crystal's structure and ground state.", "Without a U, the gap in r²SCAN of a compound with moments on an open d shell can be several times too narrow."]}, "run_times": {"this_property": ["r²SCAN single point with electric field gradients (14 atoms, 180 k-points, spin-polarised): 77 s on 16 vCPUs (AMD EPYC).", "r²SCAN single point (14 atoms, 180 k-points, spin-polarised): 85 s on 16 vCPUs (AMD EPYC).", "Together these used 43 vCPU-minutes."]}}